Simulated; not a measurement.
{"formula": "BaPt2Ga3", "space_group": "Cmcm", "property": "orbital make-up of the electronic states", "method": {"name": "r²SCAN, with Löwdin's projections of the states", "program": "our DFT code", "known_error": "In our tests on 61 crystals, our DFT code and VASP agreed within 0.05 eV on a centre and 1 point on a share nine times in ten, but another choice of orbitals often changes a share by 10 to 60% of itself, and typically moves a centre by 0.1 eV, or by 0.3 for an early metal's d and 0.7 for a metal's p."}, "notes": ["Our DFT code projects the states on free atoms' orbitals, made orthogonal by Löwdin's method, and our own script averages over energy, so counts and shares are approximate.", "A shell's centre is the mean energy of the middle 80% of its filled states, over all its element's atoms, and its marks are the means around their 10% and 90% points. Its count includes its share of the bonds, so a formally empty shell has one too.", "Energies are from the Fermi level, and states are counted down to −12 eV, or −17 for Ba 5p, Ga 4s and Ga 4p. A shell may have gaps between its marks, so its centre is a mean and needn't be a level. Weight in a distant band can pull a mark far out, and the centre too.", "Densities of states are of both spins, and are converged to about 5%, except beside narrow peaks and in dips. Those at the Fermi level are averaged over about 0.1 eV, so beside a steep edge they take in its tail.", "The rest of the states lies in shells that aren't named, such as most elements' outer s, or in no orbital, as between the atoms. Most metals' empty p shells aren't projected on, so their neighbours' counts and shares take in part of that weight.", "The empty d shell of Ba is projected on for the shares, and not for the counts.", "The d shell of Ba is wide enough to take in part of the neighbours' states, so its weight at the Fermi level can be too high.", "These states are calculated without spin–orbit coupling, which would split Ba 5p and Pt 5d."], "values": {"filled_shells": {"Ba 5p": {"electrons_per_atom": 5.9, "centre_eV": -13.8, "lower_mark_eV": -14.2, "upper_mark_eV": -12.7}, "Pt 5d": {"electrons_per_atom": 9.0, "centre_eV": -3.87, "lower_mark_eV": -6.0, "upper_mark_eV": -2.0}, "Ga 4s": {"electrons_per_atom": 1.2, "centre_eV": -7.01, "lower_mark_eV": -9.7, "upper_mark_eV": -2.0}, "Ga 4p": {"electrons_per_atom": 2.4, "centre_eV": -3.65, "lower_mark_eV": -8.7, "upper_mark_eV": -0.6}}, "states_at_the_fermi_level_per_eV_per_atom": 0.37, "mean_states_per_eV_per_atom_in_ranges_from_the_fermi_level": {"−1.5 to 0 eV": 0.39, "−0.3 to 0 eV": 0.35, "0 to 0.3 eV": 0.34, "0 to 1.5 eV": 0.34}, "shares_at_the_fermi_level_percent": {"Ga 4p": 45, "Pt 5d": 26, "Ba 5d": 18, "Ga 4s": 4, "the rest": 7}, "states_at_the_fermi_level_per_eV_per_atom_of_its_element": {"Ba 5d": 0.41, "Pt 5d": 0.29, "Ga 4s": 0.029, "Ga 4p": 0.33}}, "structure": {"cell": {"a": 10.695, "b": 8.083, "c": 5.546}, "sites": [["Ba", "4c", 0, 0.1561, 0.25], ["Pt", "8e", 0.3006, 0, 0], ["Ga", "4c", 0, 0.5801, 0.25], ["Ga", "8g", 0.1905, 0.7805, 0.25]], "relaxed_in": "r²SCAN", "starting_structure": "a calculated one from the Alexandria database"}, "ground_state": {"method": "r²SCAN", "program": "our DFT code", "energy_above_hull_meV_per_atom": 34, "magnetic_order": "none"}, "notes_on_the_results": {"notes": ["Within 1.5 eV of the Fermi level the density of states, per eV and atom and averaged over about 0.1 eV, is highest (0.54) at the lower end of that range. Within 1.5 eV of the Fermi level it is lowest (0.25) at +0.35 eV."]}, "run_times": {"this_property": ["Our DFT code, r²SCAN single point with density of states, 2 runs (12 atoms, 252 k-points, 1,200-point k-mesh for the density of states): 36 to 43 s each on 16 vCPUs (AMD EPYC).", "Of these, the runs added for the analysis of the shells (methods run: r²SCAN) used 9.6 vCPU-minutes.", "Of these, the runs added for the analysis of the Fermi level (methods run: r²SCAN) used 11 vCPU-minutes.", "A calculation may also rest on runs that weren't added for it."]}}